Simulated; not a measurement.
{"formula": "SrPtSn", "space_group": "Pnma", "property": "electric field gradients and quadrupole couplings", "method": {"name": "r²SCAN", "program": "dft", "known_error": "In our tests on 74 crystals, 83 quadrupole couplings of various elements lay typically 10% from the measured ones, and within 25% four times in five, though small ones can be far off."}, "notes": ["The gradients are for atoms at rest. Vzz is the tensor's principal value of largest size. A coupling is the size of eQVzz/h, for the isotope's tabulated quadrupole moment Q (Stone, IAEA, INDC(NDS)-0833, 2021).", "Spin–orbit coupling is left out, which can move the gradients at and beside Pt and Sn. In our tests it moved some heavy elements' by next to nothing, and Bi's in Bi₂Se₃ by over half."], "caution": "Some of these results are doubtful; see the notes after them.", "values": {"sites": {"Sr": {"Vzz_1e21_V_per_m2": 3.42, "asymmetry": 0.29, "Vzz_axis": "at 38° to its shortest bond (to Pt)", "isotope": "87Sr", "quadrupole_coupling_size_MHz": 25.2, "highest_NQR_line_MHz": 4.17}, "Pt": {"Vzz_1e21_V_per_m2": null}, "Sn": {"Vzz_1e21_V_per_m2": 7.21, "asymmetry": 0.87}}}, "structure": {"cell": {"a": 7.699, "b": 4.739, "c": 8.023}, "sites": [["Sr", "4c", 0.0201, 0.25, 0.1826], ["Pt", "4c", 0.2999, 0.25, 0.8939], ["Sn", "4c", 0.1626, 0.25, 0.5755]], "relaxed_in": "r²SCAN", "starting_structure": "a measured one from the Crystallography Open Database"}, "ground_state": {"method": "r²SCAN", "program": "dft", "energy_above_hull_meV_per_atom": 0, "magnetic_order": "none"}, "notes_on_the_results": {"notes": ["In 10²¹ V/m², Vzz comes out as +18.5 (asymmetry 0.27) at Pt. That isn't given as a value, since it's what is left of large parts that cancel, on which our codes have disagreed.", "At Sn, a coarser mesh of k-points may change the gradient by up to a quarter, or by 0.04 × 10²¹ V/m² where it is small.", "Where the asymmetry is near 1, Vzz's sign and axis say little.", "The remaining notes are on the crystal's structure and ground state.", "Learned potentials relaxed some other structures of this formula and put them higher, and DFT didn't calculate them, so one may still be lower."]}, "run_times": {"this_property": ["r²SCAN single point with electric field gradients, 2 runs (12 atoms): 25 s (320 k-points) and 26 s (648 k-points) on 16 vCPUs."]}}